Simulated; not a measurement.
{"formula": "HgAsP", "space_group": "P1", "property": "electric field gradients and quadrupole couplings", "method": {"name": "r²SCAN", "program": "dft", "known_error": "These runs use's own PAW data, which differ from the ground state's."}, "notes": ["The gradients are for atoms at rest. Vzz is the tensor's principal value of largest size. A coupling is the size of eQVzz/h, for the isotope's tabulated quadrupole moment Q (Stone, IAEA, INDC(NDS)-0833, 2021). A site's number counts its element's sites in the structure's order.", "Spin–orbit coupling is left out, which can move the gradients at and beside Hg. In our tests it moved some heavy elements' by next to nothing, and Bi's in Bi₂Se₃ by over half."], "caution": "The crystal's structure or ground state is in some doubt; see the notes after the results.", "structure": {"cell": {"a": 4.883, "b": 5.065, "c": 6.478, "alpha": 73.37, "beta": 75.66, "gamma": 72.63}, "sites": [["Hg", "1a", 0, 0, 0], ["Hg", "1a", 0.4805, 0.4806, 0.0068], ["As", "1a", 0.6725, 0.7493, 0.3353], ["As", "1a", 0.6965, 0.9889, 0.6137], ["P", "1a", 0.0011, 0.3004, 0.4091], ["P", "1a", 0.2326, 0.3051, 0.6615]], "relaxed_in": "r²SCAN", "starting_structure": "a calculated one from the Alexandria database"}, "values": {"sites": {"Hg1": {"Vzz_1e21_V_per_m2": -54.9, "asymmetry": 0.47, "Vzz_axis": "along its bonds to As and P", "isotope": "201Hg", "quadrupole_coupling_size_MHz": 513, "highest_NQR_line_MHz": 266}, "Hg2": {"Vzz_1e21_V_per_m2": -6.66, "asymmetry": 0.6, "Vzz_axis": "towards a neighbouring Hg", "isotope": "201Hg", "quadrupole_coupling_size_MHz": 62.3, "highest_NQR_line_MHz": 33.0}, "As1": {"Vzz_1e21_V_per_m2": -14.0, "asymmetry": 0.59, "isotope": "75As", "quadrupole_coupling_size_MHz": 105, "highest_NQR_line_MHz": 55.6}, "As2": {"Vzz_1e21_V_per_m2": -15.1, "asymmetry": 0.16, "isotope": "75As", "quadrupole_coupling_size_MHz": 114, "highest_NQR_line_MHz": 57.2}, "P1": {"Vzz_1e21_V_per_m2": -7.61, "asymmetry": 0.09}, "P2": {"Vzz_1e21_V_per_m2": -7.15, "asymmetry": 0.46}}}, "ground_state": {"method": "r²SCAN", "program": "dft", "energy_above_hull_meV_per_atom": 83, "magnetic_order": "none"}, "notes_on_the_results": {"notes": ["We haven't compared a gradient at Hg1 and Hg2 with measurement, so the known error doesn't cover it.", "The remaining notes are on the crystal's structure and ground state.", "In r²SCAN, a gap as narrow as this crystal's is often half the real one, or less."]}, "run_times": {"this_property": ["r²SCAN single point with electric field gradients (6 atoms, 288 k-points): 30 s on 4 vCPUs (Intel Xeon)."]}}